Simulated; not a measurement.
{"formula": "YNi4Sn2", "space_group": "I4/mcm", "property": "electric field gradients and quadrupole couplings", "method": {"name": "r²SCAN", "program": "our DFT code", "known_error": "In our tests on 74 crystals, 83 quadrupole couplings of various elements lay typically 10% from the measured ones, and within 25% four times in five, though small ones can be far off."}, "notes": ["The gradients are for atoms at rest. Vzz is the tensor's principal value of largest size. A coupling is the size of eQVzz/h, for the isotope's tabulated quadrupole moment Q (Stone, IAEA, INDC(NDS)-0833, 2021).", "Spin–orbit coupling is left out, which can move the gradients at and beside Sn. In our tests it moved some heavy elements' by next to nothing, and Bi's in Bi₂Se₃ by over half.", "The gradient at Ni is less sure than the known error says. In our repeats of gradients over 0.3 × 10²¹ V/m² that passed our other checks, our DFT code's and VASP's sizes differed by over a quarter at 17 of 48 sites of Ni and 12 of 44 of Ir, against 4% of all others."], "caution": "Some of these results are doubtful; see the notes after them.", "values": {"sites": {"Y": {"Vzz_1e21_V_per_m2": 12.1, "asymmetry": 0.0}, "Ni": {"Vzz_1e21_V_per_m2": -1.92, "asymmetry": 0.1, "Vzz_axis": "towards a neighbouring Ni", "isotope": "61Ni", "quadrupole_coupling_size_MHz": 7.51, "highest_NQR_line_MHz": 3.76}, "Sn": {"Vzz_1e21_V_per_m2": 10.4, "asymmetry": 0.31}}}, "structure": {"cell": {"a": 7.522, "c": 7.923}, "sites": [["Y", "4a", 0, 0, 0.25], ["Ni", "16l", 0.1387, 0.6387, 0.1661], ["Sn", "8h", 0.3401, 0.8401, 0]], "relaxed_in": "r²SCAN", "starting_structure": "a guess, made by putting other elements into another crystal's structure, and relaxing or resizing it with learned potentials"}, "ground_state": {"method": "r²SCAN", "program": "our DFT code", "energy_above_hull_meV_per_atom": 5, "magnetic_order": "none"}, "notes_on_the_results": {"notes": ["Among the atoms of Ni, Vzz lies along 4 different directions.", "By Löwdin's projections, Ni's d orbitals hold 8.95 electrons, and dxy + dx²−y² − (dxz + dyz)/2 − dz² is +0.02, with z along the axis of Vzz. These counts move charge from anions to cations, so they compare only between sites with like neighbours, and to about 0.03 electron. A positive imbalance makes Vzz more positive, but uneven p orbitals, which aren't counted, often outweigh it.", "At Y and Sn, a coarser mesh of k-points may change the gradient by up to a quarter, or by 0.04 × 10²¹ V/m² where it is small."]}, "run_times": {"this_property": ["Our DFT code, r²SCAN single point with electric field gradients (14 atoms, 864 k-points): 16 s on 16 vCPUs (AMD EPYC).", "Our DFT code, r²SCAN single point with electric field gradients (14 atoms, 8×8×8 k-mesh): 33 s on 4 vCPUs (AMD EPYC).", "Our DFT code, r²SCAN single point (14 atoms, 8×8×8 k-mesh): 56 s on 4 vCPUs (AMD EPYC).", "Together these used 10 vCPU-minutes."]}}